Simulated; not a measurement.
{"formula": "Ba2YInS5", "space_group": "Cmc2_1", "property": "spontaneous polarisation and its reversal", "method": {"name": "r²SCAN+rVV10, by the Berry phase along a path from a relaxed non-polar structure, at 0 K", "program": "The DFT code, with our own scripts for that structure, the path, the branch and the barrier", "known_error": "In our tests on 22 ferroelectric phases, the polarisation at 0 K was typically 28% from the one measured at finite temperature and usually too high, by half or more in all five with barriers under 5 meV per atom. At worst it was 6.6 times the measured one in SrBi₂Ta₂O₉ and 3.5 times in Sn₂P₂S₆, or 1.9 and 2.3 times other published values, which we took up only after seeing those misses. No measurement tests the barrier or the field."}, "notes": ["The polarisation is the change from the reference, a non-polar structure halfway to the reversed crystal, on the one branch that the Berry phase follows over 6 points of a path from there to the crystal, which are interpolated and not relaxed. It is the charge that this route carries, and one that moves other atoms, or turns whole molecules, can give another size or the opposite sign.", "The reference was relaxed with its symmetry held, and is given with its own axes, origin and order of sites.", "The reference is the top of the path. Another route could be easier.", "References were sought only in the crystal's primitive cell. An antipolar order that needs a larger cell wasn't tried, and could lie far lower, even below the crystal.", "The remaining notes are on the crystal's structure and ground state.", "The gap in r²SCAN+rVV10 is typically 20 to 30% too narrow, by our tests."], "caution": "Some of these results are doubtful; see the notes after them.", "values": {"spontaneous_polarisation_μC_per_cm2": 30.5, "switching_barrier_upper_bound_meV_per_atom": 78.6, "polar_well_depth_upper_bound_meV_per_atom": 78.6, "ideal_switching_field_upper_bound_MV_per_cm": 55.7, "its_components_along_the_axes_μC_per_cm2": {"c": 30.5}, "quanta_between_branches_μC_per_cm2": {"c": 43.3}, "shifts_along_the_polarisation_Å": {"Ba1": 0.71, "Ba2": -0.12, "Y": 0.03, "In": 1.01, "S1": -0.39, "S2": 0.1, "S3": 0.04, "S4": 0.25, "S5": -0.01}, "reference_band_gap_eV": 0.59, "reference_energy_above_the_crystal_meV_per_atom": 78.6, "reference_structure": {"space_group": "Cmcm", "cell": {"a": 4.174, "b": 18.715, "c": 11.978}, "sites": [["Ba", "8f", 0, 0.3766, 0.0326], ["Y", "4c", 0, 0.7266, 0.25], ["In", "4c", 0, 0.0056, 0.25], ["S", "4a", 0, 0, 0], ["S", "4c", 0, 0.5746, 0.25], ["S", "4c", 0, 0.8739, 0.25], ["S", "8f", 0, 0.2119, 0.1069]]}}, "structure": {"cell": {"a": 4.12, "b": 17.97, "c": 12.887}, "sites": [["Ba", "4a", 0, 0.115, 0], ["Ba", "4a", 0, 0.1343, 0.3705], ["Y", "4a", 0, 0.2121, 0.6645], ["In", "4a", 0, 0.4518, 0.2411], ["S", "4a", 0, 0.0508, 0.6323], ["S", "4a", 0, 0.2893, 0.0269], ["S", "4a", 0, 0.3154, 0.3087], ["S", "4a", 0, 0.3581, 0.6821], ["S", "4a", 0, 0.4944, 0.9116]], "relaxed_in": "r²SCAN+rVV10", "starting_structure": "a calculated one from the Alexandria database"}, "ground_state": {"method": "r²SCAN+rVV10", "program": "dft", "energy_above_hull_meV_per_atom": 5, "magnetic_order": "none"}, "notes_on_the_results": {"notes": ["The shifts of the crystal's sites run from the reference to the crystal, and are measured from the mean of the S atoms. The largest shift in any direction is 1.27 Å, of In.", "The ideal field comes from the path's steepest slope of the energy against the polarisation, with the whole crystal turning over at once. That is 3.6 times the path's mean slope, against 1.5 in a simple double well. Much of it may therefore arise because the points between the ends aren't relaxed. Real crystals switch at far lower fields, by moving the walls between domains, if they don't break down first.", "The path has a gap at every point that was calculated.", "The search went on to far references, which take a large shear, or a shift of over 1.2 Å for some atom or 0.56 Å as a root mean square. Their paths' values are printed only for comparison, since a real crystal may well not switch by so long a route.", "A far one, in space group C2/c, lies 238 meV per atom above the crystal. Its unrelaxed path's barrier is 458 meV per atom, and it carries 56.0 μC/cm²."]}, "run_times": {"this_property": ["r²SCAN+rVV10 relaxation, 4 runs (18 atoms): from 8 s (40 k-points, 2 steps) to 19 s (20 k-points, 10 steps) on 16 vCPUs (AMD EPYC), summing to 52 s.", "r²SCAN+rVV10 single point, 2 runs (18 atoms, 80 k-points): 10 to 11 s each on 16 vCPUs (AMD EPYC).", "r²SCAN+rVV10 single point with band energies, 5 runs (18 atoms, 80 k-points): from 14 s (bands at 47 k-points) to 31 s (bands at 121 k-points) on 16 vCPUs, summing to 1.8 min.", "r²SCAN+rVV10 single point with Berry-phase polarisation, 17 runs (18 atoms): from 50 s (108 k-points) to 2.0 min (98 k-points) on 16 vCPUs, summing to 22 min.", "Together these used 6.6 vCPU-hours."]}}